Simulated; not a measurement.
{"formula": "V2MoRh", "space_group": "P4/mmm", "property": "plasma frequency and Fermi velocity", "method": {"name": "r²SCAN", "program": "The DFT code and BoltzTraP2 26.3.1", "known_error": "In our tests on 28 metals, its plasma frequencies missed the measured ones by 13% in the median and were mostly too high, most of all in the magnets Fe and FeSn, at 1.7 and 2.6 times the measured."}, "notes": ["BoltzTraP2 interpolated the bands from 792 irreducible k-points. The sums over the Fermi surface are at 300 K, without spin–orbit coupling. The plasma frequency is Drude's, unscreened. All electrons are taken to have one mean free path λ, which isn't calculated. Correlations that make electrons heavier are left out.", "These are the figures of the magnetic order that is given, and can change much with that order."], "caution": "The crystal's structure or ground state is in some doubt; see the notes after the results.", "structure": {"cell": {"a": 3.039, "c": 6.046}, "sites": [["V", "2g", 0, 0, 0.2419], ["Mo", "1c", 0.5, 0.5, 0], ["Rh", "1d", 0.5, 0.5, 0.5]], "relaxed_in": "r²SCAN", "starting_structure": "a calculated one from the Alexandria database"}, "values": {"plasma_frequency_eV": 4.27, "rms_fermi_velocity_1e5_m_per_s": 3.28, "resistivity_times_mean_free_path_1e-16_ohm_m2": 9.75, "lowest_plasma_frequency_eV": 4.26, "highest_plasma_frequency_eV": 4.28, "resistivity_times_mean_free_path_along_best_axis_1e-16_ohm_m2": 9.61, "resistivity_times_mean_free_path_along_worst_axis_1e-16_ohm_m2": 10.0, "spin_polarisation_of_current_percent": 16}, "ground_state": {"method": "r²SCAN", "program": "dft", "energy_above_hull_meV_per_atom": 46, "magnetic_order": "ferrimagnetic", "kind_of_order_is_decided_in_this_method": false}, "notes_on_the_results": {"notes": ["The plasma frequency is 4.26 eV in the ab plane and 4.28 along c, with a root mean square of 4.27.", "The resistivity times λ is 9.61 × 10⁻¹⁶ Ω m² in the ab plane and 10.0 along c, with a harmonic mean of 9.75.", "The mean plasma frequency is 3.25 eV for the majority spin and 2.76 eV for the minority spin, which add in squares. In these sums the two spins have 0.65 and 0.25 states per eV and atom, with root-mean-square velocities of 2.94 and 4.02 × 10⁵ m/s. With one relaxation time, the current's spin polarisation is 16%, in favour of the majority spin.", "The remaining notes are on the crystal's structure and ground state.", "The magnetic order is undecided, since the lowest states are too close to rank with confidence. DFT often gives a metal weak moments that the real one lacks, so this one's may not be real."]}, "run_times": {"this_property": ["r²SCAN single point with band energies, 5 runs (4 atoms, 3,872 k-points, spin-polarised): from 10 s (bands at 324 k-points) to 22 s (bands at 792 k-points) on 16 vCPUs, summing to 75 s.", "BoltzTraP2, band interpolation and Boltzmann transport, 3 runs (4 atoms, 11 bands): from 7 s (126 irreducible k-points) to 15 s (792 irreducible k-points) on 4 vCPUs (AMD EPYC), summing to 32 s.", "Together these used 22 vCPU-minutes."]}}